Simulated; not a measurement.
{"formula": "NiO2", "space_group": "R-3m", "property": "orbital make-up of the electronic states", "method": {"name": "r²SCAN+U+rVV10 (U = 2.4 eV on Ni), with Löwdin's projections of the states", "program": "our DFT code", "known_error": "In our tests on eleven compounds of Cr to Ni, VASP's U, which acts on other orbitals than our DFT code's, gave the d states 1 to 9 points more of the valence edge, in one made the lowest empty state another band's, and moved the d states' centre up by up to 0.4 eV and the anion's p down by up to 0.6 in the five where those were compared, while another choice of orbitals often changes a share by 10 to 60% of itself."}, "notes": ["Our DFT code projects the states on free atoms' orbitals, made orthogonal by Löwdin's method, and our own script averages over energy, so counts and shares are approximate.", "A shell's centre is the mean energy of the middle 80% of its filled states, over all its element's atoms, and its marks are the means around their 10% and 90% points. Its count includes its share of the bonds, so a formally empty shell has one too.", "What a shell has below the lowest energy that is counted, as in the 2s bands of N, O and F, is left out, so its count can be short.", "Energies are from the valence-band top, and states are counted down to −12 eV. A shell may have gaps between its marks, so its centre is a mean and needn't be a level. Weight in a distant band can pull a mark far out, and the centre too.", "The U lowers the filled states of the shell that it acts on and raises the empty ones, so these figures depend on its size.", "The shares of the highest filled and the lowest empty state are means over any states that are degenerate with them. Those within 0.3 eV can differ, since a flatter band nearby can outweigh that state.", "The rest of the states lies in shells that aren't named, such as most elements' outer s, or in no orbital, as between the atoms. Most metals' empty p shells aren't projected on, so their neighbours' counts and shares take in part of that weight.", "The remaining notes are on the crystal's structure and ground state.", "In a compound of low-spin Fe, Co or Ni without moments, the gap in r²SCAN+U+rVV10 can be too wide as well as too narrow."], "structure": {"cell": {"a": 2.769, "c": 13.164}, "sites": [["Ni", "3a", 0, 0, 0], ["O", "6c", 0, 0, 0.2616]], "relaxed_in": "r²SCAN+U+rVV10 (U = 2.4 eV on Ni)", "starting_structure": "a calculated one from the Alexandria database"}, "values": {"filled_shells": {"Ni 3d": {"electrons_per_atom": 7.9, "centre_eV": -3.55, "lower_mark_eV": -5.9, "upper_mark_eV": -1.2}, "O 2p": {"electrons_per_atom": 4.7, "centre_eV": -2.96, "lower_mark_eV": -5.9, "upper_mark_eV": -0.6}}, "shares_within_0.3_eV_of_the_valence_band_top_percent": {"O 2p": 83, "Ni 3d": 15, "the rest": 2}, "shares_within_0.3_eV_of_the_conduction_band_bottom_percent": {"Ni 3d": 54, "O 2p": 41, "the rest": 5}, "shares_of_the_highest_filled_state_percent": {"O 2p": 97, "Ni 3d": 2, "the rest": 1}, "shares_of_the_lowest_empty_state_percent": {"Ni 3d": 58, "O 2p": 36, "the rest": 6}}, "ground_state": {"method": "r²SCAN+U+rVV10", "program": "our DFT code", "energy_above_hull_meV_per_atom": 156, "magnetic_order": "none"}, "run_times": {"this_property": ["Our DFT code, r²SCAN+U+rVV10 single point with density of states (3 atoms, 11×11×11 k-mesh, 23×23×23 k-mesh for the density of states): 18 s on 4 vCPUs (AMD EPYC)."]}}